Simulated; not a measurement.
{"material": "Y₃Si₅ on CdTe(110)", "family": "semiconductors under one contact", "design": {"semiconductor": "CdTe", "face": "(110)", "contact": "Y3Si5"}, "name": "Y₃Si₅ on CdTe(110)", "semiconductor": "CdTe", "semiconductor_face": "(110)", "contact": "Y3Si5", "contact_structure": "AlB₂ type with ordered vacancies", "contact_space_group": "P-62m", "spin": "none, so any magnetic order is left out", "terminating_element": null, "segregated_element": null, "method": "Periodic cells of alternating semiconductor and contact, each with two interfaces and its own orientation of the contact, which takes the strain. The learned potential PET-MAD chose each cell's endings and arrangement. Our DFT code then relaxed all but the semiconductor's middle in r²SCAN (PAW, 480 eV). A barrier joins r²SCAN's Fermi level to the bulk's HSE06 band edges through the electrostatic potential in that middle, with spin–orbit coupling in the valence edge. It and the interface energy are means of the cell's two interfaces. The interface energy is against the bulk semiconductor and the strained contact, whose strain energy is the learned potential's, at the chemical potentials given, which are in the middle of any range that is left free, and against the pure element for any added atoms. That with no reservoir has each cell at the potentials that favour it least, of those that the two crystals allow. A relaxation has settled once its forces are under 0.12 eV/Å and the next step promises under 0.03 eV, or once they are under 0.35 eV/Å and two steps have gained under 0.03 eV.", "check_against_measurements": {"summary": "The calculated electron barriers were compared with 84 published values, for cleanly laid metals and a few silicides on 16 semiconductors, and their difference between two semiconductors under one contact was 0.42 eV off (root mean square), or 0.38 eV without two partly finished cases. Diamond, SiC, GaN and ZnO were then set aside, as their barriers had been 0.6 to 1.2 eV off in separate checks of changing the contact, and on the other eleven it was 0.30 eV off, against 0.58 eV for predicting none, with barriers that were 0.16 eV too low on average, and nearly 0.4 eV on ZnS, ZnTe and CdTe. The difference between two contacts on one III–V crystal was worse than predicting none, and so was that between two nitrides or other such compounds on Si or Ge. On Ge, counting a later comparison, six of the seven contacts that were calculated under 0.35 eV measure 0.49 to 0.60. The ordered alloys, InAs, GaSb, AlSb, AlP, BP, BAs, BeTe, CdSe, the polar faces of CdS, compound contacts on any of these but Si and Ge, hole barriers, interface energies and the effect of changing the face are unchecked.", "properties": {"electron barrier": {"bar": "missed, with an error in a change of 0.42 eV, against a bar of 0.40 and 1.50 for predicting no change, once two partly finished cases are counted", "least_change_taken_as_resolved": "0.45 eV"}}, "failed": {"a barrier's change between two contacts on one III–V crystal": "an error in a change of 0.22 eV, against a bar of 0.40 and 0.17 for predicting no change", "a barrier's change between two nitrides or other such compounds on Si or Ge": "an error in a change of 0.36 eV, against a bar of 0.40 and 0.26 for predicting no change"}}, "notes": ["every interface is clean and at 0 K; the search lets the outer 3 to 4 Å of each crystal mix, which for a reactive metal can take up most or all of the contact, as that may be only 11 Å thick", "the search is short and can miss the lowest arrangement, and the barriers have no image lowering or band bending", "the k-mesh is shifted to leave out the zone's centre, so states at a band's very edge aren't sampled; a negative barrier means that the Fermi level lies in the band, and its size is rough", "VASP supplied the band edges' small steps from the k-mesh to the true extrema, and the spin–orbit shift"], "caution": "Some of these results are doubtful; see the notes after them.", "electron_barrier_eV": 0.14, "hole_barrier_eV": 1.1, "hse06_band_gap_eV": 1.24, "interface_energy_J_per_m2": 0.02, "interface_energy_with_no_reservoir_J_per_m2": 0.7, "values_are": "means over the cells", "cells_without_a_result": 0, "barrier_standard_error_eV": 0.17, "barrier_standard_error_is": "from the difference between a cell's two interfaces", "chemical_potentials_against_the_elements_eV": {"Cd": -0.57, "Te": -0.57, "Y": -0.96, "Si": -0.58}, "cells": [{"contact_face": "(11-20)", "contact_strains_percent": [-1.2, -3.5], "area_angstrom2": 91.3, "formula": "Cd32Si40Te36Y31", "electron_barrier_eV": 0.2, "hole_barrier_eV": 1.05, "interface_energy_J_per_m2": -0.28, "rough_electron_barriers_at_the_semiconductors_upper_and_lower_faces_from_the_field_in_its_middle_eV": [0.08, 0.32], "k_mesh": [4, 2, 1], "largest_force_eV_per_angstrom": 0.099, "relaxation_settled": true, "thickest_mixed_layer_angstrom": 2.1, "contact_atoms": 71, "contact_atoms_over_3.6_angstrom_from_the_semiconductors": 55, "structure_from_the_learned_potential": {"lattice_angstrom": [[4.639, 6.561, 0.0], [-9.278, 6.561, 0.0], [-2.669, -0.995, 42.622]], "species": ["Si", "Si", "Si", "Si", "Si", "Si", "Si", "Si", "Si", "Si", "Y", "Y", "Y", "Y", "Y", "Y", "Te", "Te", "Te", "Cd", "Te", "Y", "Te", "Cd", "Cd", "Te", "Te", "Te", "Cd", "Cd", "Cd", "Te", "Te", "Te", "Cd", "Cd", "Cd", "Te", "Te", "Te", "Cd", "Cd", "Cd", "Te", "Te", "Te", "Cd", "Cd", "Cd", "Te", "Te", "Te", "Cd", "Cd", "Cd", "Te", "Te", "Te", "Cd", "Cd", "Cd", "Te", "Te", "Te", "Cd", "Cd", "Cd", "Cd", "Te", "Cd", "Te", "Cd", "Te", "Cd", "Te", "Cd", "Te", "Te", "Cd", "Te", "Cd", "Cd", "Te", "Te", "Te", "Y", "Y", "Y", "Y", "Y", "Y", "Si", "Si", "Si", "Si", "Si", "Si", "Si", "Si", "Si", "Si", "Y", "Y", "Y", "Y", "Y", "Y", "Si", "Si", "Si", "Si", "Si", "Si", "Si", "Si", "Si", "Si", "Y", "Y", "Y", "Y", "Y", "Y", "Si", "Si", "Si", "Si", "Si", "Si", "Si", "Si", "Si", "Si", "Y", "Y", "Y", "Y", "Y", "Y"], "cartesian_positions_angstrom": [[-1.065, 4.888, -15.148], [1.278, 8.175, -15.096], [-7.09, 9.133, -14.862], [-4.73, 12.444, -14.84], [-4.285, 7.209, -14.792], [-1.996, 10.436, -14.782], [0.456, 3.762, -13.719], [2.84, 7.1, -13.66], [-2.565, 5.984, -13.652], [-0.255, 9.237, -13.631], [-6.056, 10.878, -12.802], [0.154, 6.48, -12.767], [-8.396, 7.648, -12.76], [-5.299, 5.408, -12.745], [-2.259, 3.284, -12.63], [-2.87, 8.674, -12.556], [-5.663, 8.131, -11.456], [-3.39, 11.511, -11.244], [1.449, 4.834, -10.413], [-3.784, 5.228, -10.013], [-2.062, 2.291, -9.495], [3.923, 6.193, -9.365], [-2.154, 7.92, -9.566], [-7.556, 8.365, -9.23], [0.374, 7.08, -8.916], [-4.761, 5.02, -7.142], [-4.617, 11.3, -6.907], [-0.009, 5.038, -6.916], [-2.2, 9.617, -7.155], [-7.093, 9.799, -6.902], [-2.43, 3.509, -6.774], [-2.32, 8.201, -4.639], [-6.959, 8.201, -4.639], [-2.32, 1.64, -4.639], [-4.639, 6.561, -4.639], [-9.278, 6.561, -4.639], [0.0, 6.561, -4.639], [-4.639, 4.92, -2.32], [-4.639, 11.481, -2.32], [0.0, 4.92, -2.32], [-2.32, 9.841, -2.32], [-6.959, 9.841, -2.32], [-2.32, 3.28, -2.32], [-2.32, 8.201, 0.0], [-6.959, 8.201, 0.0], [-2.32, 1.64, 0.0], [-4.639, 6.561, 0.0], [-9.278, 6.561, 0.0], [0.0, 6.561, 0.0], [-4.639, 4.92, 2.32], [-4.639, 11.481, 2.32], [0.0, 4.92, 2.32], [-2.32, 9.841, 2.32], [-6.959, 9.841, 2.32], [-2.32, 3.28, 2.32], [-2.32, 8.201, 4.639], [-6.959, 8.201, 4.639], [-2.32, 1.64, 4.639], [-4.639, 6.561, 4.639], [-9.278, 6.561, 4.639], [0.0, 6.561, 4.639], [-4.64, 4.904, 6.977], [-4.646, 11.516, 6.962], [0.016, 4.906, 6.948], [-2.34, 9.872, 6.898], [-6.932, 9.847, 6.928], [-2.312, 3.259, 6.992], [-0.032, 0.132, 9.197], [-2.318, 8.071, 9.125], [0.091, 6.549, 9.242], [-6.944, 8.227, 9.262], [-4.696, 6.524, 9.304], [-2.332, 1.755, 9.444], [-2.29, 10.107, 10.955], [-4.621, 11.524, 11.433], [2.306, 3.385, 11.506], [0.04, 5.061, 11.616], [-4.628, 4.933, 11.703], [-2.208, 3.402, 11.816], [-7.302, 8.544, 13.92], [-4.414, 12.652, 14.072], [-6.128, 5.332, 14.142], [-2.23, 2.794, 14.822], [-3.019, 8.333, 14.878], [0.279, 5.98, 14.772], [-2.535, 5.56, 16.299], [-0.274, 8.795, 16.296], [0.555, 3.299, 16.335], [-5.646, 7.755, 16.39], [2.852, 6.63, 16.457], [-3.354, 10.964, 16.48], [-5.224, 4.972, 17.307], [-6.031, 10.437, 17.375], [-8.362, 7.166, 17.38], [0.1, 6.104, 17.501], [-1.693, 7.383, 18.403], [-3.506, 3.744, 18.428], [-0.736, 1.792, 18.591], [-4.374, 9.264, 18.634], [1.703, 4.97, 18.729], [-6.785, 6.063, 18.709], [-4.867, 12.093, 19.682], [-7.197, 8.798, 19.68], [-1.784, 9.958, 19.788], [-4.151, 6.604, 19.788], [1.329, 7.673, 19.776], [-0.967, 4.434, 19.776], [-3.714, 3.887, 20.798], [-1.392, 7.167, 20.775], [-0.4, 1.547, 21.021], [2.018, 4.752, 21.14], [-7.09, 6.274, 21.119], [-4.727, 9.518, 21.041], [-5.313, 5.017, 22.072], [-2.984, 8.291, 22.055], [-2.126, 2.763, 22.06], [0.212, 6.03, 22.043], [-0.238, 8.805, 23.063], [-2.553, 5.533, 23.063], [2.809, 6.666, 23.211], [0.477, 3.374, 23.215], [-3.272, 10.943, 23.228], [-5.581, 7.678, 23.227], [-8.34, 7.158, 23.99], [-6.038, 10.451, 23.985], [-5.001, 4.798, 24.472], [-2.697, 8.09, 24.457], [-2.428, 2.98, 24.455], [-0.097, 6.245, 24.446], [-0.64, 1.704, 25.394], [1.686, 4.997, 25.407], [-6.78, 6.062, 25.434], [-4.481, 9.341, 25.435], [-4.86, 12.082, 26.466], [-7.2, 8.812, 26.456], [-1.826, 9.927, 26.641], [-4.126, 6.649, 26.633], [1.326, 7.696, 26.595], [-0.974, 4.412, 26.618]]}, "structure_relaxed_in_r2scan": {"lattice_angstrom": [[4.639, 6.561, 0.0], [-9.278, 6.561, 0.0], [-2.684, -0.987, 42.608]], "species": ["Si", "Si", "Si", "Si", "Si", "Si", "Si", "Si", "Si", "Si", "Y", "Y", "Y", "Y", "Y", "Y", "Te", "Te", "Te", "Cd", "Te", "Y", "Te", "Cd", "Cd", "Te", "Te", "Te", "Cd", "Cd", "Cd", "Te", "Te", "Te", "Cd", "Cd", "Cd", "Te", "Te", "Te", "Cd", "Cd", "Cd", "Te", "Te", "Te", "Cd", "Cd", "Cd", "Te", "Te", "Te", "Cd", "Cd", "Cd", "Te", "Te", "Te", "Cd", "Cd", "Cd", "Te", "Te", "Te", "Cd", "Cd", "Cd", "Cd", "Te", "Cd", "Te", "Cd", "Te", "Cd", "Te", "Cd", "Te", "Te", "Cd", "Te", "Cd", "Cd", "Te", "Te", "Te", "Y", "Y", "Y", "Y", "Y", "Y", "Si", "Si", "Si", "Si", "Si", "Si", "Si", "Si", "Si", "Si", "Y", "Y", "Y", "Y", "Y", "Y", "Si", "Si", "Si", "Si", "Si", "Si", "Si", "Si", "Si", "Si", "Y", "Y", "Y", "Y", "Y", "Y", "Si", "Si", "Si", "Si", "Si", "Si", "Si", "Si", "Si", "Si", "Y", "Y", "Y", "Y", "Y", "Y"], "cartesian_positions_angstrom": [[-1.054, 4.874, -15.203], [1.295, 8.17, -15.126], [-7.133, 9.152, -14.871], [-4.766, 12.47, -14.856], [-4.235, 7.184, -14.804], [-1.944, 10.395, -14.799], [0.423, 3.779, -13.733], [2.822, 7.118, -13.669], [-2.526, 5.954, -13.675], [-0.223, 9.21, -13.645], [-6.07, 10.874, -12.811], [0.169, 6.468, -12.783], [-8.402, 7.659, -12.737], [-5.271, 5.392, -12.729], [-2.251, 3.271, -12.62], [-2.846, 8.656, -12.556], [-5.638, 8.118, -11.488], [-3.392, 11.506, -11.308], [1.472, 4.865, -10.423], [-3.758, 5.216, -10.005], [-2.147, 2.266, -9.442], [3.96, 6.238, -9.354], [-2.169, 7.918, -9.537], [-7.773, 8.462, -9.433], [0.335, 7.03, -8.844], [-4.744, 5.026, -7.11], [-4.635, 11.288, -6.886], [0.041, 4.994, -6.857], [-2.207, 9.656, -7.158], [-7.044, 9.624, -7.07], [-2.402, 3.541, -6.774], [-2.32, 8.201, -4.639], [-6.959, 8.201, -4.639], [-2.32, 1.64, -4.639], [-4.639, 6.561, -4.639], [-9.278, 6.561, -4.639], [0.0, 6.561, -4.639], [-4.639, 4.92, -2.32], [-4.639, 11.481, -2.32], [0.0, 4.92, -2.32], [-2.32, 9.841, -2.32], [-6.959, 9.841, -2.32], [-2.32, 3.28, -2.32], [-2.32, 8.201, 0.0], [-6.959, 8.201, 0.0], [-2.32, 1.64, 0.0], [-4.639, 6.561, 0.0], [-9.278, 6.561, 0.0], [0.0, 6.561, 0.0], [-4.639, 4.92, 2.32], [-4.639, 11.481, 2.32], [0.0, 4.92, 2.32], [-2.32, 9.841, 2.32], [-6.959, 9.841, 2.32], [-2.32, 3.28, 2.32], [-2.32, 8.201, 4.639], [-6.959, 8.201, 4.639], [-2.32, 1.64, 4.639], [-4.639, 6.561, 4.639], [-9.278, 6.561, 4.639], [0.0, 6.561, 4.639], [-4.636, 4.908, 6.964], [-4.645, 11.512, 6.944], [0.014, 4.9, 6.927], [-2.338, 9.868, 6.916], [-6.934, 9.843, 6.942], [-2.313, 3.252, 7.012], [-0.037, 0.115, 9.202], [-2.309, 8.086, 9.138], [0.092, 6.53, 9.232], [-6.95, 8.225, 9.258], [-4.694, 6.537, 9.294], [-2.333, 1.745, 9.444], [-2.27, 10.115, 10.987], [-4.619, 11.51, 11.423], [2.29, 3.386, 11.524], [0.04, 5.079, 11.602], [-4.607, 4.958, 11.684], [-2.185, 3.405, 11.845], [-7.316, 8.559, 13.933], [-4.447, 12.661, 14.087], [-6.161, 5.386, 14.119], [-2.214, 2.79, 14.864], [-3.002, 8.299, 14.946], [0.301, 5.966, 14.815], [-2.516, 5.54, 16.362], [-0.256, 8.768, 16.377], [0.566, 3.32, 16.391], [-5.657, 7.749, 16.422], [2.849, 6.606, 16.49], [-3.353, 10.954, 16.489], [-5.237, 4.97, 17.283], [-6.02, 10.427, 17.445], [-8.364, 7.168, 17.425], [0.11, 6.089, 17.503], [-1.678, 7.358, 18.469], [-3.555, 3.769, 18.476], [-0.745, 1.799, 18.608], [-4.365, 9.254, 18.677], [1.713, 4.96, 18.783], [-6.78, 6.058, 18.691], [-4.86, 12.093, 19.684], [-7.196, 8.788, 19.691], [-1.779, 9.958, 19.798], [-4.155, 6.596, 19.798], [1.311, 7.673, 19.762], [-0.971, 4.442, 19.769], [-3.71, 3.885, 20.814], [-1.408, 7.171, 20.789], [-0.405, 1.546, 21.005], [2.054, 4.723, 21.168], [-7.07, 6.26, 21.091], [-4.759, 9.543, 21.051], [-5.314, 5.016, 22.056], [-3.0, 8.302, 22.026], [-2.122, 2.762, 22.04], [0.224, 6.023, 22.006], [-0.243, 8.802, 23.045], [-2.552, 5.538, 23.049], [2.809, 6.671, 23.202], [0.467, 3.374, 23.211], [-3.271, 10.943, 23.222], [-5.58, 7.676, 23.221], [-8.342, 7.16, 24.013], [-6.036, 10.445, 23.983], [-5.038, 4.823, 24.439], [-2.756, 8.129, 24.414], [-2.389, 2.952, 24.42], [-0.034, 6.204, 24.383], [-0.635, 1.704, 25.388], [1.702, 4.987, 25.395], [-6.787, 6.07, 25.428], [-4.494, 9.353, 25.426], [-4.861, 12.086, 26.455], [-7.206, 8.812, 26.45], [-1.845, 9.935, 26.629], [-4.133, 6.657, 26.614], [1.329, 7.689, 26.569], [-0.967, 4.414, 26.598]]}}, {"contact_face": "(10-11)", "contact_strains_percent": [-1.2, -2.0], "area_angstrom2": 91.3, "formula": "Cd37Si32Te40Y25", "electron_barrier_eV": 0.01, "hole_barrier_eV": 1.23, "interface_energy_J_per_m2": 0.16, "rough_electron_barriers_at_the_semiconductors_upper_and_lower_faces_from_the_field_in_its_middle_eV": [0.42, -0.39], "k_mesh": [4, 2, 1], "largest_force_eV_per_angstrom": 0.109, "relaxation_settled": true, "thickest_mixed_layer_angstrom": 1.7, "contact_atoms": 57, "contact_atoms_over_3.6_angstrom_from_the_semiconductors": 37, "structure_from_the_learned_potential": {"lattice_angstrom": [[0.0, 6.561, 0.0], [-13.917, 0.0, 0.0], [-5.015, -0.346, 42.659]], "species": ["Si", "Si", "Si", "Si", "Y", "Y", "Si", "Si", "Si", "Si", "Y", "Y", "Si", "Si", "Y", "Y", "Te", "Te", "Y", "Cd", "Cd", "Cd", "Te", "Te", "Te", "Te", "Cd", "Te", "Cd", "Cd", "Te", "Cd", "Te", "Te", "Cd", "Cd", "Te", "Te", "Te", "Cd", "Cd", "Cd", "Te", "Te", "Te", "Cd", "Cd", "Cd", "Te", "Te", "Te", "Cd", "Cd", "Cd", "Te", "Te", "Te", "Cd", "Cd", "Cd", "Te", "Te", "Te", "Cd", "Cd", "Cd", "Te", "Te", "Te", "Cd", "Cd", "Cd", "Te", "Te", "Te", "Cd", "Cd", "Cd", "Cd", "Te", "Cd", "Cd", "Te", "Te", "Cd", "Te", "Te", "Cd", "Cd", "Y", "Te", "Te", "Y", "Te", "Cd", "Y", "Te", "Y", "Si", "Si", "Y", "Y", "Si", "Si", "Si", "Si", "Y", "Y", "Si", "Si", "Si", "Si", "Y", "Y", "Si", "Si", "Y", "Y", "Si", "Si", "Si", "Si", "Y", "Y", "Si", "Si", "Si", "Si", "Y", "Y", "Si", "Si", "Y", "Y"], "cartesian_positions_angstrom": [[-8.653, 4.374, -19.378], [-1.785, 1.06, -19.285], [-1.904, 5.273, -19.221], [-8.886, 2.023, -19.224], [-13.121, 6.347, -18.612], [-6.193, 3.064, -18.592], [-10.519, 5.11, -18.05], [-3.524, 4.126, -17.997], [-3.675, 1.778, -17.913], [-10.448, 0.868, -17.907], [-7.815, 6.361, -17.489], [-0.854, 3.062, -17.455], [-12.08, 2.312, -17.299], [-5.025, 5.527, -16.927], [-2.234, 6.34, -16.444], [-9.462, 3.108, -16.288], [-13.465, 5.077, -15.712], [-6.749, 1.882, -15.54], [-4.055, 3.171, -15.318], [-12.937, 1.262, -15.112], [-6.743, 4.917, -14.887], [-9.245, 5.937, -14.175], [-1.701, 1.736, -14.156], [-10.616, 1.828, -13.687], [-4.714, 4.705, -12.639], [-13.827, 5.078, -11.867], [-2.143, 3.428, -11.723], [-9.258, 4.942, -11.448], [-11.66, 3.342, -11.41], [-6.84, 3.58, -11.239], [-2.245, 1.718, -9.446], [-0.002, 6.415, -9.427], [-6.966, 1.635, -9.262], [-11.695, 1.641, -9.195], [-9.381, 0.074, -9.204], [-4.546, 0.313, -8.864], [-0.022, 4.968, -6.994], [-9.303, 4.93, -6.953], [-4.606, 4.858, -6.971], [-11.645, 3.312, -6.9], [-7.006, 3.308, -6.909], [-2.228, 3.229, -6.975], [-11.598, 1.64, -4.639], [-6.959, 1.64, -4.639], [-2.32, 1.64, -4.639], [-9.278, 0.0, -4.639], [-4.639, 0.0, -4.639], [0.0, 0.0, -4.639], [-9.278, 4.92, -2.32], [-4.639, 4.92, -2.32], [0.0, 4.92, -2.32], [-6.959, 3.28, -2.32], [-2.32, 3.28, -2.32], [-11.598, 3.28, -2.32], [-6.959, 1.64, 0.0], [-2.32, 1.64, 0.0], [-11.598, 1.64, 0.0], [-4.639, 0.0, 0.0], [0.0, 0.0, 0.0], [-9.278, 0.0, 0.0], [-4.639, 4.92, 2.32], [0.0, 4.92, 2.32], [-9.278, 4.92, 2.32], [-2.32, 3.28, 2.32], [-11.598, 3.28, 2.32], [-6.959, 3.28, 2.32], [-2.32, 1.64, 4.639], [-11.598, 1.64, 4.639], [-6.959, 1.64, 4.639], [0.0, 0.0, 4.639], [-9.278, 0.0, 4.639], [-4.639, 0.0, 4.639], [0.013, 4.927, 6.941], [-9.358, 4.849, 6.901], [-4.618, 4.927, 6.97], [-11.669, 3.169, 7.013], [-6.976, 3.338, 6.912], [-2.295, 3.29, 6.964], [-4.55, 0.144, 9.171], [-7.011, 1.531, 9.132], [-9.36, 6.482, 9.171], [-13.826, -0.038, 9.348], [-11.599, 1.661, 9.42], [-2.156, 1.831, 9.5], [-0.874, 4.307, 10.731], [-3.604, 5.311, 11.436], [-9.476, 4.804, 11.484], [-7.762, 2.551, 11.617], [-12.216, 3.395, 11.761], [-2.737, 1.473, 12.709], [-13.768, 0.55, 13.017], [-5.602, 2.098, 13.38], [-11.274, 5.761, 13.836], [-9.216, 1.35, 13.922], [-7.853, 5.29, 14.056], [-4.689, 5.06, 14.198], [-1.734, 3.832, 14.323], [-12.87, 2.745, 14.951], [-3.183, 0.49, 15.553], [-10.185, 3.711, 15.535], [-7.386, 2.81, 15.976], [-0.543, 6.076, 15.991], [-11.556, 0.707, 16.519], [-11.849, 4.934, 16.658], [-4.891, 1.505, 16.726], [-4.717, 3.829, 16.74], [-9.077, 5.908, 17.194], [-2.139, 2.635, 17.198], [-13.345, 1.678, 17.726], [-6.412, 4.971, 17.822], [-13.634, 4.063, 18.019], [-6.732, 0.801, 18.055], [-10.659, 2.806, 18.375], [-3.68, 6.022, 18.385], [-7.856, 3.42, 18.93], [-0.882, 0.138, 18.901], [-12.021, 6.088, 19.438], [-5.08, 2.764, 19.493], [-9.105, 0.744, 19.844], [-2.137, 4.01, 19.843], [-9.375, 4.92, 20.047], [-2.402, 1.622, 20.01], [-6.663, 5.912, 20.662], [-13.595, 2.623, 20.61], [-10.885, 1.641, 21.208], [-3.936, 4.918, 21.18], [-11.15, 4.021, 21.397], [-4.163, 0.719, 21.377], [-8.239, 2.756, 21.823], [-1.265, 6.049, 21.793], [-5.427, 3.43, 22.363], [-12.395, 0.16, 22.368], [-9.625, 6.019, 22.866], [-2.62, 2.791, 22.74]]}, "structure_relaxed_in_r2scan": {"lattice_angstrom": [[0.0, 6.561, 0.0], [-13.917, 0.0, 0.0], [-5.073, -0.333, 42.633]], "species": ["Si", "Si", "Si", "Si", "Y", "Y", "Si", "Si", "Si", "Si", "Y", "Y", "Si", "Si", "Y", "Y", "Te", "Te", "Y", "Cd", "Cd", "Cd", "Te", "Te", "Te", "Te", "Cd", "Te", "Cd", "Cd", "Te", "Cd", "Te", "Te", "Cd", "Cd", "Te", "Te", "Te", "Cd", "Cd", "Cd", "Te", "Te", "Te", "Cd", "Cd", "Cd", "Te", "Te", "Te", "Cd", "Cd", "Cd", "Te", "Te", "Te", "Cd", "Cd", "Cd", "Te", "Te", "Te", "Cd", "Cd", "Cd", "Te", "Te", "Te", "Cd", "Cd", "Cd", "Te", "Te", "Te", "Cd", "Cd", "Cd", "Cd", "Te", "Cd", "Cd", "Te", "Te", "Cd", "Te", "Te", "Cd", "Cd", "Y", "Te", "Te", "Y", "Te", "Cd", "Y", "Te", "Y", "Si", "Si", "Y", "Y", "Si", "Si", "Si", "Si", "Y", "Y", "Si", "Si", "Si", "Si", "Y", "Y", "Si", "Si", "Y", "Y", "Si", "Si", "Si", "Si", "Y", "Y", "Si", "Si", "Si", "Si", "Y", "Y", "Si", "Si", "Y", "Y"], "cartesian_positions_angstrom": [[-8.619, 4.386, -19.369], [-1.753, 1.047, -19.256], [-1.889, 5.265, -19.198], [-8.872, 2.023, -19.2], [-13.102, 6.27, -18.65], [-6.179, 3.027, -18.56], [-10.484, 5.107, -18.07], [-3.516, 4.141, -17.973], [-3.627, 1.805, -17.926], [-10.441, 0.845, -17.897], [-7.811, 6.391, -17.495], [-0.847, 3.082, -17.475], [-12.131, 2.2, -17.287], [-5.055, 5.491, -16.894], [-2.261, 6.336, -16.472], [-9.484, 3.098, -16.378], [-13.491, 5.108, -15.678], [-6.772, 1.882, -15.416], [-4.04, 3.176, -15.33], [-12.974, 1.297, -15.04], [-6.808, 4.844, -14.973], [-9.264, 6.003, -14.316], [-1.741, 1.694, -14.094], [-10.619, 1.863, -13.651], [-4.707, 4.732, -12.573], [-13.833, 5.072, -11.81], [-2.184, 3.437, -11.81], [-9.248, 4.974, -11.493], [-11.644, 3.365, -11.425], [-6.851, 3.581, -11.281], [-2.245, 1.723, -9.446], [-0.005, 6.42, -9.404], [-6.964, 1.636, -9.276], [-11.678, 1.64, -9.189], [-9.376, 0.05, -9.246], [-4.546, 0.308, -8.914], [-0.022, 4.952, -6.966], [-9.291, 4.934, -6.947], [-4.61, 4.872, -6.975], [-11.632, 3.308, -6.92], [-7.001, 3.294, -6.939], [-2.245, 3.217, -7.007], [-11.598, 1.64, -4.639], [-6.959, 1.64, -4.639], [-2.32, 1.64, -4.639], [-9.278, 0.0, -4.639], [-4.639, 0.0, -4.639], [0.0, 0.0, -4.639], [-9.278, 4.92, -2.32], [-4.639, 4.92, -2.32], [0.0, 4.92, -2.32], [-6.959, 3.28, -2.32], [-2.32, 3.28, -2.32], [-11.598, 3.28, -2.32], [-6.959, 1.64, 0.0], [-2.32, 1.64, 0.0], [-11.598, 1.64, 0.0], [-4.639, 0.0, 0.0], [0.0, 0.0, 0.0], [-9.278, 0.0, 0.0], [-4.639, 4.92, 2.32], [0.0, 4.92, 2.32], [-9.278, 4.92, 2.32], [-2.32, 3.28, 2.32], [-11.598, 3.28, 2.32], [-6.959, 3.28, 2.32], [-2.32, 1.64, 4.639], [-11.598, 1.64, 4.639], [-6.959, 1.64, 4.639], [0.0, 0.0, 4.639], [-9.278, 0.0, 4.639], [-4.639, 0.0, 4.639], [0.032, 4.896, 6.863], [-9.349, 4.863, 6.894], [-4.622, 4.924, 6.948], [-11.645, 3.171, 7.046], [-6.979, 3.343, 6.944], [-2.285, 3.299, 7.012], [-4.518, 0.126, 9.19], [-6.983, 1.526, 9.114], [-9.35, 6.523, 9.183], [-13.874, -0.091, 9.257], [-11.625, 1.643, 9.411], [-2.194, 1.782, 9.44], [-0.738, 4.563, 11.086], [-3.684, 5.247, 11.46], [-9.399, 4.805, 11.453], [-7.718, 2.553, 11.626], [-12.149, 3.343, 11.839], [-2.74, 1.517, 12.656], [-13.816, 0.534, 13.06], [-5.602, 2.034, 13.394], [-11.3, 5.727, 13.849], [-9.295, 1.365, 13.916], [-7.911, 5.28, 14.04], [-4.762, 5.17, 14.233], [-1.723, 3.836, 14.319], [-12.783, 2.702, 14.951], [-3.164, 0.505, 15.57], [-10.14, 3.73, 15.561], [-7.361, 2.782, 15.955], [-0.518, 6.062, 16.016], [-11.575, 0.664, 16.579], [-11.846, 4.906, 16.633], [-4.866, 1.505, 16.733], [-4.71, 3.832, 16.728], [-9.083, 5.903, 17.199], [-2.118, 2.636, 17.191], [-13.364, 1.674, 17.719], [-6.417, 4.945, 17.818], [-13.6, 4.042, 17.999], [-6.682, 0.774, 18.05], [-10.681, 2.811, 18.404], [-3.71, 6.047, 18.435], [-7.858, 3.431, 18.938], [-0.895, 0.15, 18.901], [-12.022, 6.094, 19.444], [-5.064, 2.775, 19.479], [-9.098, 0.734, 19.866], [-2.144, 4.007, 19.836], [-9.381, 4.915, 20.04], [-2.409, 1.629, 20.004], [-6.672, 5.878, 20.679], [-13.606, 2.613, 20.62], [-10.895, 1.639, 21.187], [-3.917, 4.887, 21.164], [-11.14, 4.003, 21.383], [-4.125, 0.675, 21.336], [-8.279, 2.766, 21.851], [-1.284, 6.068, 21.783], [-5.457, 3.497, 22.34], [-12.414, 0.212, 22.355], [-9.664, 6.022, 22.883], [-2.668, 2.774, 22.758]]}}, {"contact_face": "(10-11)", "contact_strains_percent": [-1.2, -2.0], "area_angstrom2": 91.3, "formula": "Cd36Si31Te39Y24", "electron_barrier_eV": 0.21, "hole_barrier_eV": 1.04, "interface_energy_J_per_m2": 0.19, "rough_electron_barriers_at_the_semiconductors_upper_and_lower_faces_from_the_field_in_its_middle_eV": [-0.07, 0.48], "k_mesh": [4, 2, 1], "largest_force_eV_per_angstrom": 0.055, "relaxation_settled": true, "thickest_mixed_layer_angstrom": 2.2, "contact_atoms": 55, "contact_atoms_over_3.6_angstrom_from_the_semiconductors": 32, "structure_from_the_learned_potential": {"lattice_angstrom": [[0.0, 6.561, 0.0], [-13.917, 0.0, 0.0], [1.011, 3.215, 41.145]], "species": ["Si", "Si", "Si", "Si", "Y", "Y", "Si", "Si", "Si", "Si", "Y", "Y", "Si", "Si", "Y", "Te", "Y", "Cd", "Cd", "Y", "Te", "Te", "Cd", "Te", "Te", "Te", "Cd", "Cd", "Te", "Cd", "Te", "Cd", "Cd", "Te", "Te", "Te", "Te", "Cd", "Cd", "Cd", "Te", "Te", "Te", "Cd", "Cd", "Cd", "Te", "Te", "Te", "Cd", "Cd", "Cd", "Te", "Te", "Te", "Cd", "Cd", "Cd", "Te", "Te", "Te", "Cd", "Cd", "Cd", "Te", "Te", "Te", "Cd", "Cd", "Cd", "Te", "Te", "Te", "Cd", "Cd", "Cd", "Cd", "Te", "Cd", "Te", "Cd", "Te", "Te", "Cd", "Cd", "Te", "Te", "Y", "Te", "Te", "Cd", "Te", "Cd", "Y", "Y", "Si", "Y", "Y", "Si", "Si", "Si", "Si", "Y", "Y", "Si", "Si", "Si", "Si", "Y", "Y", "Si", "Si", "Y", "Y", "Si", "Si", "Si", "Si", "Y", "Y", "Si", "Si", "Si", "Si", "Y", "Y", "Si", "Si", "Y", "Y"], "cartesian_positions_angstrom": [[-0.588, 5.225, -18.263], [-7.591, 2.018, -18.188], [-7.245, 4.421, -18.002], [-0.269, 1.03, -17.908], [-3.002, 0.144, -17.511], [-9.992, 3.498, -17.365], [-5.702, 1.136, -16.954], [-12.763, 4.53, -16.695], [-12.48, 2.105, -16.587], [-5.445, 5.302, -16.632], [-1.374, 3.152, -16.278], [-8.301, 6.529, -16.202], [-4.237, 2.643, -15.877], [-11.105, 5.954, -15.775], [-6.94, 3.208, -15.341], [-2.615, 5.262, -14.843], [-13.793, 6.549, -14.67], [-10.912, 1.642, -14.275], [-9.806, 4.302, -14.184], [-4.764, 0.481, -14.047], [-1.907, 1.825, -13.454], [-7.639, 1.099, -13.312], [-11.739, 2.916, -11.872], [-13.649, 5.101, -11.834], [-4.716, 4.983, -11.62], [-9.407, 4.714, -11.426], [-2.149, 3.691, -11.365], [-7.012, 3.317, -11.286], [-11.636, 1.68, -9.311], [-13.887, 6.555, -9.37], [-2.284, 1.686, -9.3], [-9.345, 0.05, -9.274], [-4.593, 0.012, -9.246], [-6.949, 1.574, -9.119], [-0.01, 4.953, -7.006], [-9.297, 4.933, -6.966], [-4.597, 4.913, -6.952], [-11.621, 3.3, -6.954], [-6.954, 3.346, -6.892], [-2.28, 3.256, -6.946], [-11.598, 1.64, -4.639], [-6.959, 1.64, -4.639], [-2.32, 1.64, -4.639], [-9.278, 0.0, -4.639], [-4.639, 0.0, -4.639], [0.0, 0.0, -4.639], [-9.278, 4.92, -2.32], [-4.639, 4.92, -2.32], [0.0, 4.92, -2.32], [-6.959, 3.28, -2.32], [-2.32, 3.28, -2.32], [-11.598, 3.28, -2.32], [-6.959, 1.64, 0.0], [-2.32, 1.64, 0.0], [-11.598, 1.64, 0.0], [-4.639, 0.0, 0.0], [0.0, 0.0, 0.0], [-9.278, 0.0, 0.0], [-4.639, 4.92, 2.32], [0.0, 4.92, 2.32], [-9.278, 4.92, 2.32], [-2.32, 3.28, 2.32], [-11.598, 3.28, 2.32], [-6.959, 3.28, 2.32], [-2.32, 1.64, 4.639], [-11.598, 1.64, 4.639], [-6.959, 1.64, 4.639], [0.0, 0.0, 4.639], [-9.278, 0.0, 4.639], [-4.639, 0.0, 4.639], [0.038, 4.951, 7.026], [-9.346, 4.924, 7.001], [-4.603, 4.867, 6.878], [-11.628, 3.213, 6.984], [-7.01, 3.376, 6.839], [-2.229, 3.266, 6.964], [-4.581, 0.267, 8.887], [-7.026, 1.656, 9.101], [-9.277, 6.522, 9.329], [-11.601, 1.551, 9.341], [-0.061, 6.464, 9.439], [-2.248, 1.713, 9.394], [-4.517, 4.971, 11.041], [-6.884, 3.419, 11.251], [-11.428, 3.294, 11.521], [-0.054, 4.54, 11.623], [-9.059, 5.112, 11.88], [-2.647, 2.99, 12.184], [-5.45, 1.775, 13.186], [-1.03, 0.87, 13.558], [-4.519, 5.555, 13.812], [-11.04, 1.919, 14.038], [-10.549, 5.011, 14.435], [-13.838, 3.508, 14.635], [-7.433, 6.54, 14.667], [-2.834, 3.958, 15.153], [-12.755, 0.084, 15.757], [-5.705, 3.291, 15.8], [-1.656, 1.292, 16.134], [-8.524, 2.032, 16.26], [-8.422, 4.407, 16.283], [-1.465, 5.47, 16.302], [-4.118, 6.505, 16.922], [-11.081, 3.316, 16.984], [-6.761, 1.07, 17.462], [-13.716, 4.4, 17.532], [-13.703, 2.034, 17.525], [-6.613, 5.262, 17.671], [-9.421, 6.488, 18.172], [-2.531, 3.247, 18.053], [-12.226, 5.942, 18.61], [-5.295, 2.564, 18.598], [-8.109, 3.21, 19.135], [-1.117, 6.505, 19.16], [-11.006, 1.967, 19.581], [-4.101, 5.231, 19.512], [-10.761, 4.371, 19.766], [-3.78, 1.061, 19.685], [-13.472, 3.352, 20.31], [-6.52, 0.098, 20.319], [-9.224, 1.081, 20.931], [-2.277, 4.343, 20.836], [-8.953, 5.251, 21.138], [-2.016, 1.966, 21.06], [-11.856, 6.463, 21.557], [-4.94, 3.197, 21.477], [-0.734, 5.769, 22.006], [-7.722, 2.624, 22.048], [-10.528, 3.216, 22.531], [-3.588, 6.484, 22.452]]}, "structure_relaxed_in_r2scan": {"lattice_angstrom": [[0.0, 6.561, 0.0], [-13.917, 0.0, 0.0], [1.086, 3.239, 41.144]], "species": ["Si", "Si", "Si", "Si", "Y", "Y", "Si", "Si", "Si", "Si", "Y", "Y", "Si", "Si", "Y", "Te", "Y", "Cd", "Cd", "Y", "Te", "Te", "Cd", "Te", "Te", "Te", "Cd", "Cd", "Te", "Cd", "Te", "Cd", "Cd", "Te", "Te", "Te", "Te", "Cd", "Cd", "Cd", "Te", "Te", "Te", "Cd", "Cd", "Cd", "Te", "Te", "Te", "Cd", "Cd", "Cd", "Te", "Te", "Te", "Cd", "Cd", "Cd", "Te", "Te", "Te", "Cd", "Cd", "Cd", "Te", "Te", "Te", "Cd", "Cd", "Cd", "Te", "Te", "Te", "Cd", "Cd", "Cd", "Cd", "Te", "Cd", "Te", "Cd", "Te", "Te", "Cd", "Cd", "Te", "Te", "Y", "Te", "Te", "Cd", "Te", "Cd", "Y", "Y", "Si", "Y", "Y", "Si", "Si", "Si", "Si", "Y", "Y", "Si", "Si", "Si", "Si", "Y", "Y", "Si", "Si", "Y", "Y", "Si", "Si", "Si", "Si", "Y", "Y", "Si", "Si", "Si", "Si", "Y", "Y", "Si", "Si", "Y", "Y"], "cartesian_positions_angstrom": [[-0.562, 5.246, -18.213], [-7.577, 2.039, -18.165], [-7.31, 4.426, -17.994], [-0.327, 1.035, -17.887], [-3.05, 0.137, -17.513], [-10.003, 3.494, -17.415], [-5.733, 1.146, -16.943], [-12.795, 4.472, -16.691], [-12.537, 2.107, -16.641], [-5.559, 5.372, -16.66], [-1.394, 3.085, -16.235], [-8.309, 6.552, -16.2], [-4.225, 2.592, -15.924], [-11.149, 5.936, -15.813], [-6.938, 3.214, -15.361], [-2.623, 5.245, -14.879], [-13.84, 6.528, -14.79], [-10.896, 1.675, -14.361], [-9.79, 4.318, -14.2], [-4.614, 0.558, -13.988], [-1.799, 1.816, -13.356], [-7.518, 1.084, -13.281], [-11.747, 2.915, -11.958], [-13.643, 5.129, -11.83], [-4.683, 4.981, -11.597], [-9.414, 4.708, -11.426], [-2.124, 3.728, -11.318], [-7.002, 3.32, -11.324], [-11.627, 1.702, -9.338], [-13.868, 6.565, -9.379], [-2.278, 1.69, -9.269], [-9.346, 0.071, -9.299], [-4.589, 0.022, -9.24], [-6.944, 1.584, -9.127], [0.0, 4.959, -7.0], [-9.298, 4.946, -6.971], [-4.605, 4.915, -6.94], [-11.615, 3.294, -6.982], [-6.966, 3.345, -6.911], [-2.279, 3.274, -6.942], [-11.598, 1.64, -4.639], [-6.959, 1.64, -4.639], [-2.32, 1.64, -4.639], [-9.278, 0.0, -4.639], [-4.639, 0.0, -4.639], [0.0, 0.0, -4.639], [-9.278, 4.92, -2.32], [-4.639, 4.92, -2.32], [0.0, 4.92, -2.32], [-6.959, 3.28, -2.32], [-2.32, 3.28, -2.32], [-11.598, 3.28, -2.32], [-6.959, 1.64, 0.0], [-2.32, 1.64, 0.0], [-11.598, 1.64, 0.0], [-4.639, 0.0, 0.0], [0.0, 0.0, 0.0], [-9.278, 0.0, 0.0], [-4.639, 4.92, 2.32], [0.0, 4.92, 2.32], [-9.278, 4.92, 2.32], [-2.32, 3.28, 2.32], [-11.598, 3.28, 2.32], [-6.959, 3.28, 2.32], [-2.32, 1.64, 4.639], [-11.598, 1.64, 4.639], [-6.959, 1.64, 4.639], [0.0, 0.0, 4.639], [-9.278, 0.0, 4.639], [-4.639, 0.0, 4.639], [0.035, 4.95, 7.013], [-9.341, 4.92, 6.988], [-4.607, 4.878, 6.88], [-11.63, 3.214, 6.993], [-7.005, 3.364, 6.865], [-2.237, 3.269, 6.979], [-4.583, 0.294, 8.897], [-7.036, 1.652, 9.117], [-9.284, 6.501, 9.337], [-11.601, 1.541, 9.325], [-0.061, 6.458, 9.446], [-2.242, 1.716, 9.397], [-4.525, 4.954, 10.984], [-6.881, 3.418, 11.296], [-11.449, 3.226, 11.566], [-0.048, 4.526, 11.595], [-9.091, 5.074, 11.854], [-2.675, 3.016, 12.232], [-5.447, 1.768, 13.207], [-1.038, 0.911, 13.591], [-4.629, 5.484, 13.78], [-10.986, 1.877, 14.065], [-10.626, 4.99, 14.399], [-13.84, 3.539, 14.637], [-7.438, 6.561, 14.733], [-2.859, 3.997, 15.182], [-12.776, 0.088, 15.804], [-5.728, 3.282, 15.824], [-1.635, 1.295, 16.182], [-8.527, 2.041, 16.301], [-8.409, 4.388, 16.26], [-1.442, 5.476, 16.27], [-4.134, 6.528, 16.96], [-11.095, 3.352, 17.012], [-6.771, 1.078, 17.479], [-13.725, 4.395, 17.529], [-13.677, 2.033, 17.564], [-6.648, 5.276, 17.645], [-9.412, 6.482, 18.188], [-2.527, 3.258, 18.064], [-12.205, 5.861, 18.604], [-5.286, 2.56, 18.617], [-8.11, 3.196, 19.12], [-1.121, 6.498, 19.16], [-10.996, 1.983, 19.595], [-4.05, 5.27, 19.554], [-10.731, 4.378, 19.787], [-3.758, 1.091, 19.702], [-13.461, 3.383, 20.301], [-6.508, 0.131, 20.313], [-9.23, 1.087, 20.924], [-2.263, 4.354, 20.854], [-8.96, 5.261, 21.121], [-2.014, 1.989, 21.062], [-11.84, 6.451, 21.567], [-4.923, 3.208, 21.495], [-0.724, 5.741, 22.003], [-7.718, 2.606, 22.024], [-10.541, 3.192, 22.501], [-3.588, 6.502, 22.446]]}}], "notes_on_the_results": {"notes": ["in cell 1 the two interfaces together are rich in the semiconductor's anions, as the search could choose among a face's endings and add atoms; a real contact with fewer to draw on could have another barrier", "at electron barriers under 0.12 eV the Fermi level is inside r²SCAN's own conduction band, whose electrons may hold the barrier up", "in all of its cells the two crystals have mixed, so the interface isn't abrupt: the barrier there is that of the mixed layer found, and not of the contact's own crystal and face, and the interface energy includes the heat of that reaction, as far as this thin cell and short search let it go", "the search could add or remove atoms at the chemical potentials given, as if from a reservoir, and the interface energy includes what that gained; had the two crystals been their only source, with pure elements left over, the same cells would give 0.70 J/m², or less if those elements reacted in turn", "the calculated gap is 0.2 to 0.4 eV narrower than the measured one"]}, "run_times": ["structure search with the learned potential PET-MAD, 3 runs (130 to 139 atoms): 735 to 792 s each on 16 vCPUs (AMD EPYC).", "r²SCAN relaxation in our DFT code, 3 runs (130 to 139 atoms): 260 to 323 s each on 16 vCPUs (AMD EPYC).", "r²SCAN single point in our DFT code (139 atoms): 747 s on 16 vCPUs (AMD EPYC).", "r²SCAN single point in our DFT code, 2 runs (130 to 134 atoms): 167 to 568 s each on 16 vCPUs (AMD EPYC)."]}